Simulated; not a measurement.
{"formula": "V5Ru6As", "space_group": "Immm", "property": "magnetic moments under pressure", "method": {"name": "r²SCAN, from cells of slightly less and more volume with the shape and atoms relaxed, at 0 K", "program": "dft", "known_error": "In our tests of r²SCAN on three strongly magnetic metals, the net moment's fall with pressure was within 12% of the measured one in two of them, but three times too small in YFe₂, and in 29 crystals whose d ln m/d ln V was 1 or more, another meta-GGA found no magnetic order in half, and typically differed by a factor of two in the rest."}, "notes": ["The remaining notes are on the crystal's structure and ground state.", "r²SCAN can give a metal moments that are too large, or that the real one lacks, and can choose the wrong order."], "caution": "The crystal's structure or ground state is in some doubt; see the notes after the results.", "values": {"log_moment_slope_with_log_volume": 5.06, "hydrostatic_bulk_modulus_GPa": 253}, "structure": {"cell": {"a": 4.114, "b": 6.377, "c": 12.301}, "sites": [["V", "2a", 0, 0, 0], ["V", "4i", 0, 0, 0.3174], ["V", "4j", 0.5, 0, 0.1464], ["Ru", "4h", 0, 0.2249, 0.5], ["Ru", "8l", 0, 0.2644, 0.1682], ["As", "2d", 0.5, 0, 0.5]], "relaxed_in": "r²SCAN", "starting_structure": "a calculated one from the Alexandria database"}, "ground_state": {"method": "r²SCAN", "program": "dft", "energy_above_hull_meV_per_atom": 45, "magnetic_order": "antiferromagnetic", "kind_of_order_is_decided_in_this_method": false}, "notes_on_the_results": {"notes": ["With 2% less and more volume (steps of 0.02 in ln V), and the shape and atoms relaxed, in the same magnetic order, the pressure changes by +5.30 and −4.83 GPa, which is a bulk modulus of 253 GPa. Each 1% of volume changes a by 0.34%, b by 0.37% and c by 0.29%.", "The integral of the spin density's size, which is 0.14 μB per atom, changes by −10.45% when squeezed and by +9.79% when stretched, so d ln m/d ln V is 5.06.", "The remaining notes are on the crystal's structure and ground state.", "The magnetic order is undecided, since the lowest states are too close to rank with confidence."]}, "run_times": {"this_property": ["r²SCAN relaxation in a fixed cell, 7 runs (24 atoms, 288 k-points, spin-polarised): from 4.2 min (3 steps) to 6.4 min (4 steps) on 16 vCPUs (Intel Xeon), summing to 39 min."]}}